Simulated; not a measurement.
{"formula": "CsNdHgSe3", "space_group": "Cmcm", "property": "orbital make-up of the electronic states", "method": {"name": "r²SCAN+rVV10, with Löwdin's projections of the states", "program": "our DFT code", "known_error": "In our tests on 61 crystals, our DFT code and VASP agreed within 0.05 eV on a centre and 1 point on a share nine times in ten, but another choice of orbitals often changes a share by 10 to 60% of itself, and typically moves a centre by 0.1 eV, or by 0.3 for an early metal's d and 0.7 for a metal's p."}, "notes": ["Our DFT code projects the states on free atoms' orbitals, made orthogonal by Löwdin's method, and our own script averages over energy, so counts and shares are approximate.", "A shell's centre is the mean energy of the middle 80% of its filled states, over all its element's atoms, and its marks are the means around their 10% and 90% points. Its count includes its share of the bonds, so a formally empty shell has one too.", "Energies are from the valence-band top, and states are counted down to −17 eV. A shell may have gaps between its marks, so its centre is a mean and needn't be a level. Weight in a distant band can pull a mark far out, and the centre too.", "The shares of the highest filled and the lowest empty state are means over any states that are degenerate with them. Those within 0.3 eV can differ, since a flatter band nearby can outweigh that state.", "The empty d shell of Cs isn't projected on, so the other atoms' shares take in part of that weight.", "The d shell of Nd is wide enough to take in part of the neighbours' states, so its weight in the filled states can be too high.", "These states are calculated without spin–orbit coupling, which would split Cs 5p, Hg 5d and Se 4p.", "The remaining notes are on the crystal's structure and ground state.", "Nd is calculated as trivalent, with its 4f electrons held in the core, so their moment and levels are left out. Its PAW file is pslibrary's, regenerated with an added f projector that was set by agreement with VASP.", "The gap in r²SCAN+rVV10 is typically 20 to 30% too narrow, by our tests.", "With spin–orbit coupling a gap in r²SCAN+rVV10 is usually too narrow, so it needn't be nearer the real one than the gap without.", "The ground state's values with spin–orbit coupling are our DFT code's without it, plus the changes that VASP finds in r²SCAN, since our DFT code can't add it with our PAW files that hold 4f electrons in the core."], "caution": "Some of these results are doubtful; see the notes after them.", "values": {"filled_shells": {"Cs 5p": {"electrons_per_atom": 6.0, "centre_eV": -7.96, "lower_mark_eV": -8.2, "upper_mark_eV": -7.7}, "Nd 5d": {"electrons_per_atom": 1.9, "centre_eV": null, "lower_mark_eV": null, "upper_mark_eV": -1.1}, "Hg 5d": {"electrons_per_atom": 9.9, "centre_eV": -6.61, "lower_mark_eV": -6.8, "upper_mark_eV": -5.8}, "Se 4p": {"electrons_per_atom": 4.9, "centre_eV": -1.59, "lower_mark_eV": -3.9, "upper_mark_eV": -0.5}}, "shares_within_0.3_eV_of_the_valence_band_top_percent": {"Se 4p": 93, "Hg 5d": 3, "Nd 5d": 2, "the rest": 2}, "shares_within_0.3_eV_of_the_conduction_band_bottom_percent": {"Se 4p": 32, "Nd 5d": 5, "the rest": 63}, "shares_of_the_highest_filled_state_percent": {"Se 4p": 95, "Hg 5d": 4, "the rest": 1}, "shares_of_the_lowest_empty_state_percent": {"Se 4p": 27, "Nd 5d": 4, "the rest": 68}}, "structure": {"cell": {"a": 4.34, "b": 15.773, "c": 11.267}, "sites": [["Cs", "4c", 0, 0.2567, 0.25], ["Nd", "4a", 0, 0, 0], ["Hg", "4c", 0, 0.5461, 0.25], ["Se", "4c", 0, 0.9381, 0.25], ["Se", "8f", 0, 0.3742, 0.5471]], "relaxed_in": "r²SCAN+rVV10", "starting_structure": "a measured one from the Crystallography Open Database"}, "ground_state": {"method": "r²SCAN+rVV10", "program": "our DFT code", "energy_above_hull_meV_per_atom": 0, "magnetic_order_without_4f_moments": "none"}, "notes_on_the_results": {"notes": ["Part of Nd 5d lies far down, among the s bands, which pull its lower mark down to −10.5 eV, and can pull its centre too, which comes out at −2.76 eV, so neither is given as a value.", "The highest energy at which Cs 5p holds most of the states is −7.70 eV, and the next band begins 0.90 eV above that.", "The rest of the states lies in shells that aren't named, such as most elements' outer s, or in no orbital, as between the atoms. At the conduction-band bottom it is so large that the named shells are a poor description. Most metals' empty p shells aren't projected on, so their neighbours' counts and shares take in part of that weight.", "The remaining notes are on the crystal's structure and ground state.", "The ground state's band edges weren't searched for again with spin–orbit coupling, so its gap with that may be too wide."]}, "run_times": {"this_property": ["Our DFT code, r²SCAN+rVV10 single point with density of states (12 atoms, 108 k-points, 845-point k-mesh for the density of states): 38 s on 16 vCPUs (AMD EPYC)."]}}